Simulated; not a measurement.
{"formula": "MgO6H12I8", "space_group": "P-1", "property": "relaxed structure and formation energy", "method": {"name": "r²SCAN+rVV10", "program": "dft", "known_error": "On molecular and organic crystals with hydrogen in our tests, none with a Hubbard U, it put 14 formation energies 0.1 eV per atom below their measured enthalpies, and made volumes 5% too small, on average. Its competing phases and elements may have used any of our builds. Put on one zero, their energies agreed within 0.13 meV per atom in nine of ten, but about one magnetic run in fifty ended in another state."}, "notes": ["The values with spin–orbit coupling rest on a further run, with no atom moved. All the others leave it out.", "The hull is built from a list of measured and predicted phases of these elements, in the same method. Most of those were relaxed by a learned potential and then loosely by DFT, which in a few left the potential's cell as it was.", "The formation energy leaves out zero-point energy, which matters with so much hydrogen.", "The cohesive energy is relative to free atoms, and not to free molecules.", "A label such as O1 counts that element's sites, in the structure's order.", "The formation energy is relative to hcp Mg, O₂ molecules, H₂ molecules and solid I₂.", "Our list of phases has no other structure of this formula, so none was compared.", "With spin–orbit coupling a gap in r²SCAN+rVV10 is usually too narrow, so it needn't be nearer the real one than the gap without."], "caution": "Some of these results are doubtful; see the notes after them.", "values": {"formation_energy_eV_per_atom": -0.911, "energy_above_hull_meV_per_atom": 0, "cohesive_energy_eV_per_atom": 3.08, "band_gap_eV": 1.46, "gap_is_direct": false, "least_direct_gap_eV": 1.62, "density_g_per_cm3": 3.69, "volume_Å3_per_atom": 19.1, "magnetic_order": "none", "formation_energy_with_spin_orbit_eV_per_atom": -0.908, "band_gap_with_spin_orbit_eV": 1.34, "least_direct_gap_with_spin_orbit_eV": 1.46, "dimensions_of_bonding": 0, "is_polar": false, "nearest_neighbours_Å": {"O–H": 0.97, "Mg–O": 2.04, "H–I": 2.55}, "neighbours": {"Mg": "6 O (2 at 2.04 and 4 at 2.05 Å) [MgO₆ octahedron]", "O1, O2 and O3": "2 H at 0.97 Å (107 to 108° apart) and 1 Mg at 2.04 to 2.05 Å", "H1": "1 O at 0.97 Å, facing 1 I at 2.79 Å (O–H···I 171°)", "H2, H3, H4, H5 and H6": "1 O at 0.97 Å, facing 1 I at 2.55 to 2.68 Å (O–H···I 150 to 169°)", "I1, I3 and I4": "1 H at 2.55 to 2.65 Å (bonded to another atom) and 1 I at 2.81 to 2.99 Å", "I2": "1 H at 2.66 Å (bonded to another atom) and 2 I at 2.89 and 2.99 Å (I–I–I 177°)"}, "lowest_mixture_of_other_formulas": [{"formula": "MgI2·6H2O", "space_group": "C2/m", "share_of_atoms": 0.778, "formation_energy_eV_per_atom": -1.153, "structure_is_by_analogy": true}, {"formula": "I2", "share_of_atoms": 0.222}], "energy_above_that_mixture_meV_per_atom": -14}, "measured": ["Measured: density 3.4 g/cm³ (single crystal)."], "structure": {"cell": {"a": 7.43, "b": 8.893, "c": 9.384, "alpha": 63.35, "beta": 68.65, "gamma": 78.59}, "sites": [["Mg", "1a", 0, 0, 0], ["O", "2i", 0.1253, 0.1988, 0.7825], ["O", "2i", 0.1778, 0.8315, 0.9124], ["O", "2i", 0.2011, 0.0141, 0.0947], ["H", "2i", 0.0845, 0.3154, 0.7604], ["H", "2i", 0.1467, 0.776, 0.8562], ["H", "2i", 0.2191, 0.9408, 0.2025], ["H", "2i", 0.1993, 0.1941, 0.6752], ["H", "2i", 0.2879, 0.1068, 0.0398], ["H", "2i", 0.2895, 0.7712, 0.9466], ["I", "2i", 0.0286, 0.3605, 0.2547], ["I", "2i", 0.2663, 0.6342, 0.4295], ["I", "2i", 0.3605, 0.1051, 0.4268], ["I", "2i", 0.4639, 0.3827, 0.8768]], "relaxed_in": "r²SCAN+rVV10", "before_relaxation": {"source": "a calculated one from the Materials Project", "space_group": "P-1", "cell": {"a": 7.731, "b": 9.127, "c": 9.684, "alpha": 63.86, "beta": 67.63, "gamma": 77.03}, "sites": [["Mg", "1a", 0, 0, 0], ["O", "2i", 0.1298, 0.1926, 0.7887], ["O", "2i", 0.1755, 0.8239, 0.9194], ["O", "2i", 0.1917, 0.0171, 0.096], ["H", "2i", 0.0973, 0.3083, 0.7695], ["H", "2i", 0.1427, 0.7663, 0.8688], ["H", "2i", 0.2035, 0.9491, 0.2034], ["H", "2i", 0.2109, 0.1873, 0.6842], ["H", "2i", 0.2838, 0.1009, 0.0398], ["H", "2i", 0.2886, 0.7668, 0.9475], ["I", "2i", 0.0339, 0.3569, 0.2604], ["I", "2i", 0.2607, 0.6357, 0.4313], ["I", "2i", 0.363, 0.1059, 0.4298], ["I", "2i", 0.465, 0.3781, 0.8713]]}}, "notes_on_the_results": {"notes": ["DFT reaches this structure both by itself and after a learned potential has taken the relaxation's first steps. No distortion of lower symmetry was looked for, except any that an order of spins or orbitals brings, so the crystal may be unstable against one.", "The strongest bonds, judged by their lengths, form separate MgO₆H₁₂, I₃ and I₂ groups, and the shortest contact between those is H–I at 2.55 Å. Between atoms other than H it is I–I at 3.35 Å.", "No moments survive from a start with parallel spins.", "The band gap is indirect, from a point near k = (0.24, −0.02, 0.17) to the zone-boundary point k = (0, 0, 0.5). The least direct gap lies at the zone-boundary point k = (0, 0, 0.5). Here k is in the reciprocal axes of the conventional cell.", "In our tests on crystals of molecules, so narrow a gap in r²SCAN+rVV10 was typically 25 to 40% narrower than HSE06's, which may itself be too narrow."]}, "run_times": {"relaxation_and_ground_state": ["The learned potential PET-MAD, first guess at the structure, which DFT may not use (27 atoms): 10 s on 4 vCPUs (AMD EPYC).", "r²SCAN+rVV10 single point, 2 runs (27 atoms, 3×3×3 k-mesh, spin-polarised): 10 to 18 s each on 16 vCPUs.", "r²SCAN+rVV10 single point (27 atoms, 12 k-points): 17 s on 4 vCPUs (Intel Xeon).", "r²SCAN+rVV10 relaxation, 5 runs (27 atoms): from 10 s (12 k-points, 7 steps) to 47 s (80 k-points, 9 steps) on 16 vCPUs (Intel Xeon), summing to 2.2 min.", "r²SCAN+rVV10 single point with band energies, 3 runs (27 atoms, 3×3×3 k-mesh): from 10 s (bands at 15 k-points) to 30 s (bands at 98 k-points) on 16 vCPUs (Intel Xeon), summing to 61 s.", "r²SCAN+rVV10+SOC single point with band energies, 2 runs (27 atoms, 12 k-points): 18 s (with a search for the band edges over many further k-points) and 29 s (bands at 13 k-points) on 16 vCPUs (Intel Xeon).", "Together these used 73 vCPU-minutes."]}}